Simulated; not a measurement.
{"formula": "Y2Zr24O51", "space_group": "Pmm2", "property": "orbital make-up of the electronic states", "method": {"name": "r²SCAN, with Löwdin's projections of the states", "program": "our DFT code", "known_error": "In our tests on 61 crystals, our DFT code and VASP agreed within 0.05 eV on a centre and 1 point on a share nine times in ten, but another choice of orbitals often changes a share by 10 to 60% of itself, and typically moves a centre by 0.1 eV, or by 0.3 for an early metal's d and 0.7 for a metal's p."}, "notes": ["Our DFT code projects the states on free atoms' orbitals, made orthogonal by Löwdin's method, and our own script averages over energy, so counts and shares are approximate.", "A shell's centre is the mean energy of the middle 80% of its filled states, over all its element's atoms, and its marks are the means around their 10% and 90% points. Its count includes its share of the bonds, so a formally empty shell has one too.", "What a shell has below the lowest energy that is counted, as in the 2s bands of N, O and F, is left out, so its count can be short.", "Energies are from the valence-band top, and states are counted down to −12 eV. A shell may have gaps between its marks, so its centre is a mean and needn't be a level. Weight in a distant band can pull a mark far out, and the centre too.", "The shares of the highest filled and the lowest empty state are means over any states that are degenerate with them. Those within 0.3 eV can differ, since a flatter band nearby can outweigh that state.", "The d shell of Y is wide enough to take in part of the neighbours' states, so its weight in the filled states can be too high.", "The remaining notes are on the crystal's structure and ground state.", "The gap in r²SCAN is typically 20 to 30% too narrow, by our tests."], "caution": "Some of these results are doubtful; see the notes after them.", "structure": {"cell": {"a": 3.601, "b": 3.617, "c": 68.058}, "sites": [["Y", "1a", 0, 0, -0.0007], ["Y", "1d", 0.5, 0.5, 0.0451], ["Zr", "1a", 0, 0, 0.0825], ["Zr", "1a", 0, 0, 0.1591], ["Zr", "1a", 0, 0, 0.2358], ["Zr", "1a", 0, 0, 0.3125], ["Zr", "1a", 0, 0, 0.3893], ["Zr", "1a", 0, 0, 0.466], ["Zr", "1a", 0, 0, 0.5428], ["Zr", "1a", 0, 0, 0.6195], ["Zr", "1a", 0, 0, 0.6962], ["Zr", "1a", 0, 0, 0.7729], ["Zr", "1a", 0, 0, 0.8494], ["Zr", "1a", 0, 0, 0.9253], ["Zr", "1d", 0.5, 0.5, 0.1208], ["Zr", "1d", 0.5, 0.5, 0.1975], ["Zr", "1d", 0.5, 0.5, 0.2742], ["Zr", "1d", 0.5, 0.5, 0.351], ["Zr", "1d", 0.5, 0.5, 0.4277], ["Zr", "1d", 0.5, 0.5, 0.5045], ["Zr", "1d", 0.5, 0.5, 0.5812], ["Zr", "1d", 0.5, 0.5, 0.6579], ["Zr", "1d", 0.5, 0.5, 0.7347], ["Zr", "1d", 0.5, 0.5, 0.8113], ["Zr", "1d", 0.5, 0.5, 0.8875], ["Zr", "1d", 0.5, 0.5, 0.9628], ["O", "1b", 0, 0.5, 0.0228], ["O", "1b", 0, 0.5, 0.0672], ["O", "1b", 0, 0.5, 0.1056], ["O", "1b", 0, 0.5, 0.144], ["O", "1b", 0, 0.5, 0.1824], ["O", "1b", 0, 0.5, 0.2208], ["O", "1b", 0, 0.5, 0.2591], ["O", "1b", 0, 0.5, 0.2975], ["O", "1b", 0, 0.5, 0.3359], ["O", "1b", 0, 0.5, 0.3743], ["O", "1b", 0, 0.5, 0.4126], ["O", "1b", 0, 0.5, 0.451], ["O", "1b", 0, 0.5, 0.4894], ["O", "1b", 0, 0.5, 0.5278], ["O", "1b", 0, 0.5, 0.5661], ["O", "1b", 0, 0.5, 0.6045], ["O", "1b", 0, 0.5, 0.6429], ["O", "1b", 0, 0.5, 0.6812], ["O", "1b", 0, 0.5, 0.7195], ["O", "1b", 0, 0.5, 0.7579], ["O", "1b", 0, 0.5, 0.7961], ["O", "1b", 0, 0.5, 0.8341], ["O", "1b", 0, 0.5, 0.8718], ["O", "1b", 0, 0.5, 0.9089], ["O", "1b", 0, 0.5, 0.9453], ["O", "1b", 0, 0.5, 0.9813], ["O", "1c", 0.5, 0, 0.06], ["O", "1c", 0.5, 0, 0.0978], ["O", "1c", 0.5, 0, 0.136], ["O", "1c", 0.5, 0, 0.1743], ["O", "1c", 0.5, 0, 0.2126], ["O", "1c", 0.5, 0, 0.251], ["O", "1c", 0.5, 0, 0.2893], ["O", "1c", 0.5, 0, 0.3277], ["O", "1c", 0.5, 0, 0.3661], ["O", "1c", 0.5, 0, 0.4044], ["O", "1c", 0.5, 0, 0.4428], ["O", "1c", 0.5, 0, 0.4812], ["O", "1c", 0.5, 0, 0.5195], ["O", "1c", 0.5, 0, 0.5579], ["O", "1c", 0.5, 0, 0.5963], ["O", "1c", 0.5, 0, 0.6347], ["O", "1c", 0.5, 0, 0.673], ["O", "1c", 0.5, 0, 0.7114], ["O", "1c", 0.5, 0, 0.7498], ["O", "1c", 0.5, 0, 0.7882], ["O", "1c", 0.5, 0, 0.8266], ["O", "1c", 0.5, 0, 0.8652], ["O", "1c", 0.5, 0, 0.9038], ["O", "1c", 0.5, 0, 0.9428], ["O", "1c", 0.5, 0, 0.9817]], "relaxed_in": "r²SCAN", "starting_structure": "a calculated one from the Materials Project"}, "values": {"filled_shells": {"Y 4d": {"electrons_per_atom": 1.2, "centre_eV": -2.73, "lower_mark_eV": -4.1, "upper_mark_eV": -1.0}, "Zr 4d": {"electrons_per_atom": 1.7, "centre_eV": -3.29, "lower_mark_eV": -4.6, "upper_mark_eV": -1.1}, "O 2p": {"electrons_per_atom": 4.9, "centre_eV": -2.27, "lower_mark_eV": -4.3, "upper_mark_eV": -0.6}}, "shares_within_0.3_eV_of_the_valence_band_top_percent": {"O 2p": 95, "Zr 4d": 2, "the rest": 2}, "shares_within_0.3_eV_of_the_conduction_band_bottom_percent": {"Y 4d": 49, "O 2p": 6, "Zr 4d": 3, "the rest": 42}, "shares_of_the_highest_filled_state_percent": {"O 2p": 99, "the rest": 1}, "shares_of_the_lowest_empty_state_percent": {"Y 4d": 81, "Zr 4d": 1, "the rest": 18}}, "ground_state": {"method": "r²SCAN", "program": "our DFT code", "energy_above_hull_meV_per_atom": 55, "magnetic_order": "none"}, "notes_on_the_results": {"notes": ["The rest of the states lies in shells that aren't named, such as most elements' outer s, or in no orbital, as between the atoms. At the conduction-band bottom it is so large that the named shells are a poor description. Most metals' empty p shells aren't projected on, so their neighbours' counts and shares take in part of that weight."]}, "run_times": {"this_property": ["Our DFT code, r²SCAN single point with density of states (77 atoms, 147 k-points, 675-point k-mesh for the density of states): 31 min on 16 vCPUs (AMD EPYC)."]}}